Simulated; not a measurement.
{"formula": "Tl2CaBr4", "space_group": "Pbam", "property": "band gap", "method": {"name": "HSE06, without phonons or spin–orbit coupling, but for the values that name the coupling", "program": "dft", "known_error": "In our tests on ten halides of Tl or Pb, HSE06 without spin–orbit coupling missed the measured gap by 0.3 eV on average, either way."}, "notes": ["The change that spin–orbit coupling makes to the gap is from HSE06 made self-consistent with it.", "In our tests on five halides of Tl or Pb, HSE06's gap with the coupling was 0.4 to 1.0 eV narrower than the measured one.", "Coordinates of k are in the reciprocal axes of the conventional cell."], "structure": {"cell": {"a": 8.436, "b": 12.853, "c": 4.384}, "sites": [["Tl", "4g", 0.0841, 0.3235, 0], ["Ca", "2b", 0, 0, 0.5], ["Br", "4g", 0.2108, 0.0603, 0], ["Br", "4h", 0.1342, 0.7966, 0.5]], "relaxed_in": "r²SCAN+rVV10", "starting_structure": "a guess, made by putting other elements into another crystal's structure, and relaxing or resizing it with learned potentials"}, "values": {"band_gap_eV": 3.72, "gap_type": "direct", "valence_top_at": "zone-boundary point k = (0, 0, 0.5)", "conduction_bottom_at": "zone-boundary point k = (0, 0, 0.5)", "least_direct_gap_eV": 3.72, "band_gap_with_spin_orbit_eV": 3.45, "least_direct_gap_with_spin_orbit_eV": 3.45}, "ground_state": {"method": "r²SCAN+rVV10", "program": "dft", "energy_above_hull_meV_per_atom": 14, "band_gap_eV": 3.22, "band_gap_with_spin_orbit_eV": 2.99, "magnetic_order": "none"}, "run_times": {"this_property": ["HSE06 single point with band energies, 2 runs (14 atoms): 9 s (8 k-points, bands at 1 k-point) and 14 s (18 k-points, bands at 6 k-points) on 16 vCPUs (AMD EPYC).", "HSE06+SOC single point with band energies (14 atoms, 8 k-points, bands at 1 k-point): 51 s on 16 vCPUs (AMD EPYC).", "Together these used 20 vCPU-minutes."]}}